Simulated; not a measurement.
{"formula": "BaLa2ZnO5", "space_group": "I4/mcm", "property": "point defect", "of": {"defect": "Ba on La's site"}, "method": {"name": "r²SCAN supercell at one k-point, searched from several starting structures in PBEsol, relaxed in VASP, given its energies by single points in our DFT code, corrected for its size, and set against HSE06's band edges", "program": "VASP 6.6.1 for the supercells' structures, with our DFT code for their energies, our DFT code for the band edges and the permittivity, and pydefect 0.10.1 for the correction", "known_error": "This sort of defect wasn't checked systematically, but donors' levels deeper than 0.1 eV were 0.4 eV from measured ones on average, and anion vacancies' 0.6 eV, and localised holes were up to 0.8 eV too deep; formation energies were 0.5 eV off for Schottky and Frenkel pairs, nearly all in halides, and a like calculation of neutral oxygen vacancies was 0.8 eV off. All those tests but the oxygen vacancies' had VASP's energies for the supercells, and not our DFT code's. The cells weren't relaxed again in our DFT code, which would usually change the energies only slightly. A capture's relaxation and emission peak are more sensitive to that."}, "notes": ["Charges from +1 to −1 were calculated, in a supercell of 72 atoms whose images lie 9.8 Å apart. There, at one mean-value k-point, away from Γ, VASP relaxed nine defect structures with PBEsol, and then, with r²SCAN, the best at each charge that the defect held. A relaxation stops, often at its first step in the second functional, once it is predicted to gain under 4 meV more in the first or 8 meV in the second, and that gain is counted. One that runs out of steps may have up to 50 meV left. The size correction (after Kumagai and Oba) uses a static permittivity of 25 to 34 by axis.", "The remaining notes are on the crystal's structure and ground state.", "The gap in r²SCAN is typically 20 to 30% too narrow, by our tests."], "caution": "Some of these results are doubtful; see the notes after them.", "structure": {"cell": {"a": 6.905, "c": 11.588}, "sites": [["Ba", "4a", 0, 0, 0.25], ["La", "8h", 0.1747, 0.6747, 0], ["Zn", "4b", 0, 0.5, 0.25], ["O", "4c", 0, 0, 0], ["O", "16l", 0.1452, 0.6452, 0.3661]], "relaxed_in": "r²SCAN", "starting_structure": "a measured one from the Crystallography Open Database"}, "values": {"host_band_gap_eV": 4.65, "stable_charges": [0, -1], "further_charges_may_be_stable": true, "transition_levels": [{"charges": "0/-1", "above_valence_band_eV": 0.63, "below_conduction_band_eV": 4.02, "kind": "hole localised at the defect"}], "formation_energy_with_fermi_level_at_valence_band_top_eV": {"0": 1.2, "-1": 1.83}, "formation_energy_with_fermi_level_in_mid_gap_eV": -0.49, "growth_for_these_energies": {"favours_the_defect": "most", "chemical_potentials_from_elements_at_0_K_eV": {"Ba": -4.47, "La": -7.58}, "in_equilibrium_with": ["O₂ gas at 1000 K and 1 bar", "solid BaLa₂O₄ from the Materials Project", "solid Ba₂ZnO₃ from the Materials Project"]}, "opposite_growth": {"chemical_potentials_from_elements_at_0_K_eV": {"Ba": -2.69, "La": -4.34}, "in_equilibrium_with": ["solid La₂O₃ from the Materials Project", "solid BaZn₁₃ from the Materials Project", "solid ZnO from the Materials Project"], "adds_to_formation_energy_eV": 1.47}, "unpaired_electrons": {"0": 1, "-1": 0}, "capture_of_a_carrier": {"charge_before": 0, "captures": "electron", "zero_phonon_line_eV": 4.02, "relaxation_energy_eV": 0.88, "mean_phonon_energy_meV": 58, "huang_rhys_factor": 15.1, "classical_barrier_to_nonradiative_capture_eV": 2.81, "emission_peak_if_radiative_eV": 3.14, "emission_width_at_300_K_eV": 0.59}}, "ground_state": {"method": "r²SCAN", "program": "our DFT code", "energy_above_hull_meV_per_atom": 0, "magnetic_order": "none"}, "notes_on_the_results": {"notes": ["Aligned by the mean electrostatic potential, HSE06's valence-band top lies 0.75 eV below r²SCAN's, and its conduction-band bottom 0.29 eV above r²SCAN's, whose gap is 3.61 eV with the supercell's settings. Unless it is said below, a deep level stays put while those edges move, so its depth changes by that edge's shift.", "The formation energies and levels are from single points in our DFT code with r²SCAN, at the same k-point, on the structures that VASP relaxed: the perfect cell's and the defect's at charges of +1, 0 and −1, and also as the trapped hole distorts it. The elements' energies are our DFT code's too, as the chemical potentials are. The structures, the spins, the orbitals that decide which states count and the relaxation that follows a capture are VASP's. So are r²SCAN's own gap and band edges above, and the energy by which the perfect crystal traps a carrier, which therefore compares only roughly with the energies here.", "At the level (0/−1) the hole is localised on a pair of O that were 2.78 Å apart. Its energy is taken from the orbital that it empties, in the distorted cell with that orbital filled, since r²SCAN would spread it out, and moves with the valence-band top from r²SCAN to HSE06. It isn't known whether the defect can turn positive, since no starting structure put a second hole into the first one's distortion.", "At a charge of −1, it has 8 O at 2.52 to 2.81 Å, where La had 8 O at 2.35 to 2.71 Å. At a charge of 0 the defect has the localised hole. It is shared by two O, which close from 2.78 to 2.50 Å and hold 40% and 28% of its orbital.", "At a charge of 0 the defect can capture an electron from the conduction-band bottom, which frees 4.02 eV. The atoms then move, by 2.4 amu^½ Å in mass-weighted distance, and give 0.88 eV to phonons, so the emission peaks at 3.14 eV. Of that relaxation, 0.34 eV is the correction for the cell's size, mostly for the ions' polarisation beyond it. The motion and its forces are only those within the cell. By the forces that set off that motion, the phonons' mean energy is 58 meV, and so the Huang–Rhys factor is 15. That makes the band 0.53 eV wide at half its height in the cold, and 0.59 eV at 300 K. The two states' parabolas cross 2.8 eV up, which is the classical barrier to capture without light. Any error in HSE06's gap passes into these energies. Stiff modes rule the phonons' mean energy, so the Huang–Rhys factor is a lower bound. In our tests in GaN, this method's emission peaks were 0.15 to 0.9 eV too low.", "Much of the conduction-band bottom lies on La, whose 4f levels r²SCAN misplaces, so the defect's levels are less sure than usual.", "By this method a hole also traps itself in the perfect crystal, by 0.33 eV, so no more than the rest of its depth binds it to the defect.", "With the Fermi level at the valence-band top, the formation energy is 2.71 eV at a charge of +1. By these runs that charge is never stable, and in a larger cell the defect may not keep it.", "O₂ is taken as no richer than at 1000 K and 1 bar, and all else is at 0 K. With the Fermi level less than 2.82 eV below the conduction-band bottom its energy is below zero, so it would form until it had pushed the Fermi level back.", "Only the nearest neighbours are listed, so longer bonds may be left out. HSE06 often makes so wide a gap too narrow, by a few tenths of an eV or, in the widest, by over 2 eV, so levels may lie further from one edge or both than is given, and one just inside the true gap may be missed. The edges' error also passes into the formation energies of charged states, and of those with a shallow or localised carrier."]}, "run_times": {"this_property": ["Our DFT code, r²SCAN single point, 6 runs: from 10 s (18 atoms, 32 k-points) to 72 s (72 atoms, 1 k-point, spin-polarised) on 4 vCPUs, summing to 4.6 min.", "Our DFT code, HSE06 single point with band energies (18 atoms, 16 k-points, bands at 1 k-point): 37 s on 16 vCPUs (AMD EPYC).", "Our DFT code, r²SCAN single point with band energies, 2 runs (18 atoms, 75 k-points): 11 s (bands at 4 k-points) and 25 s (bands at 14 k-points) on 4 vCPUs.", "Our DFT code, r²SCAN DFPT Γ-point phonons, permittivity and Born charges with their ground state (18 atoms, 32 k-points, further k-points of its own for the field's response): 23 s on 16 vCPUs (AMD EPYC).", "pydefect, finite-size charge corrections, 19 runs: 2 to 5 s each on 4 vCPUs, summing to 60 s.", "Its runs, timed or not, include those on the perfect crystal, and any on an element, but not those behind its hull of competing phases."]}}